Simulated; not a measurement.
{"formula": "Zr3AgN", "space_group": "Pm-3m", "property": "plasma frequency and Fermi velocity", "method": {"name": "r²SCAN", "program": "The DFT code and BoltzTraP2 26.3.1", "known_error": "In our tests on 28 metals, its plasma frequencies missed the measured ones by 13% in the median and were mostly too high, most of all in the magnets Fe and FeSn, at 1.7 and 2.6 times the measured."}, "notes": ["BoltzTraP2 interpolated the bands from 110 irreducible k-points. The sums over the Fermi surface are at 300 K, without spin–orbit coupling. The plasma frequency is Drude's, unscreened. All electrons are taken to have one mean free path λ, which isn't calculated. Correlations that make electrons heavier are left out."], "caution": "The crystal's structure or ground state is in some doubt; see the notes after the results.", "structure": {"cell": {"a": 4.466}, "sites": [["Zr", "3c", 0, 0.5, 0.5], ["Ag", "1a", 0, 0, 0], ["N", "1b", 0.5, 0.5, 0.5]], "relaxed_in": "r²SCAN", "starting_structure": "a calculated one from the Alexandria database"}, "values": {"plasma_frequency_eV": 4.04, "rms_fermi_velocity_1e5_m_per_s": 4.67, "resistivity_times_mean_free_path_1e-16_ohm_m2": 14.3}, "ground_state": {"method": "r²SCAN", "program": "dft", "energy_above_hull_meV_per_atom": 55, "magnetic_order": "none"}, "notes_on_the_results": {"notes": ["On their own k-mesh, these sums have 0.51 states per eV and atom at the Fermi level.", "The remaining notes are on the crystal's structure and ground state.", "The crystal lies 55 meV per atom above another structure of this formula, one from Alexandria in space group Cmcm."]}, "run_times": {"this_property": ["r²SCAN single point with band energies, 3 runs (5 atoms, 500 k-points): from 8 s (bands at 44 k-points) to 15 s (bands at 320 k-points) on 4 vCPUs (Intel Xeon), summing to 32 s.", "BoltzTraP2, band interpolation and Boltzmann transport, 2 runs (5 atoms, 5 bands): 4 s (44 irreducible k-points) and 4 s (110 irreducible k-points) on 4 vCPUs (AMD EPYC).", "Together these used 2.7 vCPU-minutes."]}}